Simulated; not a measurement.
{"step": "Al(C2H5)3* + NiCl2* → Al(C2H5)3Cl* + NiCl*", "face": "NiAl(110)", "about": "Part of a network of reactions for the thermal atomic layer deposition of NiAl on itself. The slab was cut from the crystal at rev-vdW-DF2's lattice (a = 2.881 Å), and is 6.2 Å thick, with its lowest 50% of atoms held and Al and Ni outermost. In rev-vdW-DF2 it had the lowest surface energy of 8 endings of 5 low-index faces that aren't polar, each in its smallest cell, at chemical potentials midway between those of the film's equilibria with its two neighbouring solids. In rev-vdW-DF2's tests of this slab with Cl, CO and an adatom, a finer k-mesh than the energies' moved an energy of adsorption by up to 0.02 eV (1.2%), a wider cell (where the site was the same) by 0.01 eV (1.1%), and more held layers by 0.04 eV (2.9%), where the percentages are of those energies' mean size.", "method": "Plane-wave PAW DFT in our DFT code. rev-vdW-DF2 made the structures and vibrations, from starts that learned potentials proposed, and r²SCAN+rVV10, optB88-vdW and RPBE are single points on those structures. optB88-vdW is close kin to rev-vdW-DF2, so their agreement shows little, and RPBE has no dispersion, so it binds large fragments too weakly. A star marks what is adsorbed. Each fragment is alone in its cell on a clean face, where a film that grows is crowded and rough. Energies are electronic, with no zero-point energy unless they say so. The slab is Al56Ni56, with its lowest 56 atoms held, in a cell of 1.64 nm² by 25 Å, with a dipole correction. Its k-mesh is 2×2 shifted for structures and 3×3 for energies, which are extrapolated from a Gaussian smearing of 0.2 eV. Each energy had a search for lower electronic states. rev-vdW-DF2's also tested for a magnet, and the other methods have spin only where it found one. Wavenumbers are with the slab held still, so by the reduced mass the stretch of a bond to one of its atoms is too low, by up to about half where that atom is much the lighter. Reactants and products are each at their lowest found, and apart, from runs that aren't among those timed here. For a metal complex that any cycle doses, a whole silane, H2, O2, O3 and N2O, that is only among the forms in which it lands from the gas. Atoms count as bonded within 1.22 times the sum of their covalent radii plus 0.1 Å, and hollows of different stacking aren't told apart.", "search": "The learned potential PET-MAD began 36 scans and 80 guesses with the bonds half made, and refined the lowest. Another learned potential climbed from 32 copies of the lowest tops. DFT tried 3 of the lowest paths, and a lower one may exist. Moves between sites and conformers are taken to be faster than the step. One calculator jumped between all these structures, which is the likely cause of any warning on its trajectory's energy.", "known_errors": ["Against 15 barriers of small molecules on Ru, Rh, Ir and NiAl, derived from measurements (three are those of functionals that match molecular beams, one of them RPBE), the mean absolute error was 0.41 eV (46% of the mean size) in rev-vdW-DF2, 0.50 (55%) in r²SCAN+rVV10, 0.35 (39%) in optB88-vdW and 0.16 (18%) in RPBE. On average rev-vdW-DF2 put the 7 from the gas 0.56 eV (77%) too low, the 5 splittings on the surface 0.29 eV (31%) too low and the 3 recombinations 0.28 eV (22%) too high. In rev-vdW-DF2, 29 differences between them of over 0.2 eV (0.87 on average) were 58% off, and 86% had the right sign. So rev-vdW-DF2 missed our pass mark (0.2 eV and 25%, with differences under 50% off and 85% right in sign). RPBE met it. Trends between faces are barely tested. No measured case had a halogen, a precursor or a large ligand, or was on Mo or a silicide.", "In all 26 whole reactions that were checked against tabulated enthalpies (of metal halides, carbonyls and RuO₄), all four methods put the way from the gaseous precursor to the film too far uphill, by a mean 1.6 to 1.9 eV a molecule (47% to 57% of the mean size). Their spread doesn't show this error, and how it's shared among the steps is unknown.", "A random 162 steps were searched again on PET-MAD alone, about three times as hard and from another seed. In rev-vdW-DF2 its top was over 0.1 eV lower (about 14% of a typical barrier) in 24, and that much higher in 11. Only 10 of the lower ones were converged saddles that lead to the products, and those were at most 0.5 eV lower.", "As a test of the program alone, VASP made r²SCAN+rVV10 single points on the same structures for 1099 steps of smaller fragments without spin. Its barriers differed from our DFT code's by a mean 0.004 eV (0.6% of their mean size), and by at most 0.03."], "outcome": "The top is a saddle that was converged on DFT's forces, with a negative curvature along its mode. DFT relaxations from its two sides gave the structures before and after it. Those could stop at 0.05 eV/Å, so either may be a shelf and no true minimum. It's the highest point of a path of several stages, not all of which DFT followed.", "top_above_the_reactants_eV": {"rev-vdW-DF2": 0.89, "r²SCAN+rVV10": 1.03, "optB88-vdW": 0.84, "RPBE": 0.58, "range": "0.45 eV, 54% of their mean size (0.19 eV without RPBE)"}, "reaction_energy_eV": {"rev-vdW-DF2": 0.31, "r²SCAN+rVV10": 0.43, "optB88-vdW": 0.18, "RPBE": 0.12, "range": "0.31 eV, 119% of their mean size (0.25 eV without RPBE)", "signs": "agree"}, "rates": {"about": "By transition-state theory, at kT/h over the highest in free energy of the top and the two sides, with no tunnelling, diffusion or count of equivalent paths. Where two fragments meet, a constant is per site, and is to be multiplied by both coverages. The adsorbate's atoms vibrate harmonically on a rigid slab, with imaginary modes and those under 50 cm⁻¹ raised to that, which understates the entropy of what is loosely bound.", "°C": [200, 300, 400], "forward": {"rev-vdW-DF2_zero_point_change_to_the_top_eV": -0.01, "rev-vdW-DF2_prefactor_over_the_top_at_300_°C_per_s": "1.3e+14", "log10_rate_constant_per_s": {"rev-vdW-DF2": [4.7, 6.4, 7.6], "r²SCAN+rVV10": [3.2, 5.1, 6.5], "optB88-vdW": [5.2, 6.8, 7.9], "RPBE": [7.9, 9.0, 9.8], "range": [4.7, 3.9, 3.3], "range_without_RPBE": [2.0, 1.7, 1.4]}}, "backward": {"rev-vdW-DF2_zero_point_change_to_the_top_eV": -0.04, "rev-vdW-DF2_prefactor_over_the_top_at_300_°C_per_s": "9.7e+13", "log10_rate_constant_per_s": {"rev-vdW-DF2": [8.1, 9.2, 10.0], "r²SCAN+rVV10": [7.9, 9.0, 9.8], "optB88-vdW": [7.3, 8.5, 9.4], "RPBE": [9.4, 10.3, 10.8], "range": [2.1, 1.8, 1.4], "range_without_RPBE": [0.8, 0.7, 0.6]}}}, "in_rev-vdW-DF2": {"apart": {"Al(C2H5)3*": "Al to 2 Al and 2 Ni; C to 1 Al", "NiCl2*": "Ni to 2 Al and 2 Ni; Cl to 1 Al (×2)", "Al(C2H5)3Cl*": "C to 1 Al; Cl to 1 Al", "NiCl*": "Ni to 2 Al and 2 Ni; Cl to 1 Al"}, "along_the_path": {"before": {"eV_against_the_top_on_the_structures_mesh": -0.59, "parting_Ni23–Cl25_Å": 2.15, "forming_Al1–Cl25_Å": 4.86, "bonded": "Al to 1 Al and 1 Ni; C to 1 Al; Ni to 2 Al and 2 Ni; Cl to 1 Al and 1 Ni; Cl to 1 Ni"}, "top": {"eV_against_the_top_on_the_structures_mesh": 0.0, "parting_Ni23–Cl25_Å": 2.17, "forming_Al1–Cl25_Å": 3.67, "bonded": "Ni to 2 Al and 2 Ni; Cl to 1 Ni; Cl to 1 Al and 1 Ni"}, "after": {"eV_against_the_top_on_the_structures_mesh": -0.33, "parting_Ni23–Cl25_Å": 2.19, "forming_Al1–Cl25_Å": 2.56, "bonded": "Ni to 1 Al and 1 Ni; Cl to 1 Al and 1 Ni; Cl to 1 Al"}}, "at_the_top": {"bonds_to_the_slab_Å": {"Ni23–Ni(s)": [2.41, 2.46], "Ni23–Al(s)": [2.46, 2.7], "Cl24–Ni(s)": [2.39], "Cl25–Ni(s)": [2.57], "Cl25–Al(s)": [2.59]}, "own_bonds_Å": {"Al1–C2": 2.0, "C2–C5": 1.54, "Al1–C9": 1.98, "C9–C12": 1.54, "Al1–C16": 1.98, "C16–C19": 1.53, "Ni23–Cl24": 2.14, "Ni23–Cl25": 2.17}, "bader_charge_e": -1.25, "bader_charges_e": {"Al1": 2.21, "C2": -0.66, "C5": 0.03, "C9": -0.68, "C12": 0.04, "C16": -0.68, "C19": 0.04, "Ni23": -0.08, "Cl24": -0.52, "Cl25": -0.61}, "work_function_eV": {"clean": 4.87, "with_it": 4.87}, "d_band_centre_of_the_bonded_atoms_when_clean_eV": -1.54, "largest_move_of_a_slab_atom_Å": 0.27, "wavenumbers_cm-1": "20i 18 23 31 34 41 43 56 58 67 82 91 101 108 112 121 135 148 157 185 190 195 234 257 258 332 352 464 498 569 585 603 675 883 887 897 913 935 937 976 997 1003 1123 1172 1182 1205 1209 1214 1360 1363 1367 1378 1383 1389 1440 1441 1449 1454 1455 1458 2844 2858 2885 2887 2889 2911 2916 2923 2926 2968 2972 2976 2992 2993 2995", "structure_Å": "Al1 0.00 0.00 3.86; C2 -1.77 0.57 3.13; H3 -2.10 -0.24 2.45; H4 -1.62 1.48 2.51; C5 -2.87 0.84 4.18; H6 -3.83 1.13 3.71; H7 -3.06 -0.05 4.80; H8 -2.59 1.66 4.86; C9 -0.02 -1.70 4.86; H10 -0.91 -1.67 5.51; H11 -0.26 -2.50 4.12; C12 1.22 -2.10 5.68; H13 2.12 -2.19 5.04; H14 1.09 -3.07 6.18; H15 1.45 -1.36 6.45; C16 1.48 1.31 3.71; H17 1.11 2.22 4.21; H18 1.53 1.59 2.64; C19 2.89 0.97 4.22; H20 3.31 0.10 3.69; H21 3.59 1.81 4.08; H22 2.89 0.71 5.29; Ni23 1.19 -3.85 1.60; Cl24 -0.22 -5.30 2.29; Cl25 2.43 -2.15 2.15; Al(s) 0.03 -2.42 -0.03; Al(s) 2.41 -5.68 0.03; Ni(s) -0.13 -5.06 -0.09; Ni(s) 2.62 -3.14 -0.21; Al(s) 2.43 -0.67 0.03"}}, "notes": ["Whatever has over nine atoms other than H is in a wider cell than the rest. Each energy is taken against its own cell's clean slab."], "run_times": ["a search for a fragment's poses with the learned potential PET-MAD (134 atoms): 1,502 s on 16 vCPUs (AMD EPYC).", "a search for a step's saddles with the learned potential PET-MAD (137 atoms): 5,752 s on 16 vCPUs (AMD EPYC).", "rev-vdW-DF2 search for a saddle and its ends in our DFT code, with the learned potential PET-MAD choosing the steps (137 atoms): 8,924 s on 16 vCPUs (AMD EPYC).", "rev-vdW-DF2 relaxation of a slab in our DFT code (112 atoms): 39 s on 16 vCPUs (AMD EPYC).", "rev-vdW-DF2 single point on a slab in our DFT code, with a search for lower electronic states, 3 runs (112 to 137 atoms): 30 to 1,178 s each on 16 vCPUs (AMD EPYC, Intel Xeon).", "r²SCAN+rVV10 single point on a slab in our DFT code, with a search for lower electronic states, 2 runs (112 to 137 atoms): 181 to 483 s each on 16 vCPUs (AMD EPYC, Intel Xeon).", "optB88-vdW single point on a slab in our DFT code, with a search for lower electronic states, 2 runs (112 to 137 atoms): 49 to 120 s each on 16 vCPUs (AMD EPYC).", "RPBE single point on a slab in our DFT code, with a search for lower electronic states, 2 runs (112 to 137 atoms): 39 to 64 s each on 16 vCPUs (AMD EPYC).", "searches for saddles and their ends with a learned potential, and not DFT (137 atoms): 41 s on one shared H100.", "rev-vdW-DF2 force constants of an adsorbate by finite differences in our DFT code, 5 runs (137 atoms): 841 to 3,559 s each on 16 vCPUs (AMD EPYC, Intel Xeon)."]}